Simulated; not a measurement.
{"subject": "Diffusion of one Fe adatom on Co(10-10)", "series": ["Adatoms on Co(10-10), in which the adatom changes", "Fe adatoms on metals' hcp (10-10) faces, in which the substrate's metal changes"], "substrate": "The cell has Co₆₄ and one adatom, in 10.06 × 8.18 Å at 90°, and is 23.1 Å high. It was cut from the hcp crystal (a = 2.516 Å in RPBE, and r²SCAN+rVV10's c/a of 1.626), with close-packed rows along x, and its lowest 24 atoms are held. In RPBE the slab's moments of over 0.3 μB are all parallel. The clean slab was relaxed in each semilocal method, also from one random shake, which found nothing lower by over 0.02 eV. No other reconstruction was tried, whatever the real face does.", "method": {"RPBE": "Plane-wave PAW in the DFT code, with a cutoff of 420 eV (the middle of a smooth one), 3 × 4 k-points shifted off Γ, Gaussian smearing of 0.15 eV extrapolated to zero, and a dipole correction. Spin is collinear, with a free moment. Each site and saddle is converged to 0.03 eV/Å on DFT's own forces, and each saddle's DFT curvature along its path is negative or nearly zero, unless a doubt says otherwise. Forces had an SCF tolerance of 1e-6 eV an atom, which is looser than the default. Each energy had the default, and the program's search for lower electronic states. In a magnetic slab that search keeps the order of the slab's moments.", "r²SCAN+rVV10": "Converged in the same way at its own lattice constant (-2.1%), with a cutoff of 510 eV. RPBE's points didn't give its barriers, so it had a search of its own, from those paths.", "search": "The learned potential PET-OMat-S v1.0.0, corrected to this case's 31 RPBE points, proposed the structures. From 8 unlike places it found 2 sites and traced 2 paths between sites, and 1 exchange with one surface atom, of which DFT followed the lowest if it came within about 0.6 eV of the hops. Every energy here is DFT's, but which sites a saddle joins, and the stability of each point in other directions, rest on that corrected potential.", "left_out": "The energies have no zero-point or thermal part, and no spin–orbit coupling. The cell is neutral, and the surface has no defects but those named."}, "known_errors": ["Against 87 measured barriers on flat faces, mostly of metals, r²SCAN+rVV10's median error is 26% (0.08 eV), more often too high than too low, which misses our mark of 20%. Between cases that share an adatom or a substrate and differ by over 0.1 eV, it has the right order in 169 of 186 pairs, with a mean error of 47% of the mean difference. The measurements have errors too, and those of different laboratories sometimes differ severalfold. On the 67 that all three have, the median errors are 25% in r²SCAN+rVV10, 26% in PBEsol and 19% in RPBE.", "Against 26 measured adsorption energies of metal atoms, nearly all on metals, r²SCAN+rVV10's median error is 26% (0.53 eV; always guessing the measured median gives 15%), and it binds too strongly in 21. That misses our mark of 10%.", "A harder search from other starts, begun on another potential, was made for 24 random cases of this sort. It changed none of 31 barriers by over 0.03 eV, and 2 more had a value in only one of the searches. Rearranged structures are only met by chance, and it met one over 0.1 eV below the usual search's lowest in 1 of those cases. In one its lowest site was 1.6 eV (20%) higher.", "In 15 random cases on flat metals, two more layers with a finer k-mesh and more vacuum changed barriers by a mean of 0.01 eV (2% of their mean size) and at most 0.03 eV, and adsorption energies by a mean of 0.04 eV (1% or less of their mean size) and at most 0.14 eV. In 1 case the larger cell gave no barrier. In one more the two cells' lowest sites were unlike structures, 2.8 eV apart.", "In 11 random cases on flat metals, a wider cell changed barriers by a mean of 0.01 eV (3% of their mean size) and at most 0.07 eV, and adsorption energies by a mean of 0.04 eV (1% of their mean size) and at most 0.11 eV. In one more the two cells' lowest sites were unlike structures, 1.1 eV apart."], "meanings": "An adsorption energy is from the clean slab and the free atom, and is negative where the atom binds. A barrier for hopping is the highest saddle on the lowest route that was found from the adatom's lowest site to a copy of it, less that site's energy. A structure counts as rearranged, and not as a site, if an atom of the slab has left its place, or if the adatom lies over 2 Å below where it would touch the slab from above (by covalent radii). In an exchange the adatom takes a surface atom's place, and that atom becomes the adatom. Its barrier also counts from the lowest site.", "energies_eV": {"barrier for hopping, in the easiest direction": {"RPBE": 0.101, "r²SCAN+rVV10": 0.069}, "barrier for hopping, in any other direction": {"RPBE": 0.981, "r²SCAN+rVV10": 1.135}, "barrier for exchange with a surface atom": {"RPBE": 1.064, "r²SCAN+rVV10": 1.046}, "adsorption energy": {"RPBE": -3.797, "r²SCAN+rVV10": -4.468}}, "rates_per_second": {"about": "At 25, 100, 250 and 400 °C, for crossing one copy of that saddle from the site that its barrier counts from, by transition-state theory with no tunnelling or recrossing. Every method takes RPBE's prefactors, which treat the adatom alone, on a held slab, as a quantum harmonic oscillator. The prefactors haven't been checked against measurements, and an error of 0.1 eV in a barrier changes a rate 49-fold at 25 °C and 5.6-fold at 400 °C.", "hopping, in the easiest direction": {"prefactor": "4.0e12, 4.0e12, 4.0e12, 4.0e12 (from vibrations of 3.0, 3.2 and 6.7 THz at the site, and 2.2 and 7.2 THz across the saddle)", "RPBE": "7.9e10, 1.7e11, 4.3e11, 7.0e11", "r²SCAN+rVV10": "2.8e11, 4.7e11, 8.7e11, 1.2e12"}, "hopping, in any other direction": {"prefactor": "2.5e12, 2.5e12, 2.5e12, 2.5e12 (from vibrations of 3.0, 3.2 and 6.7 THz at the site, and 3.9 and 6.7 THz across the saddle)", "RPBE": "6.5e-5, 1.4e-1, 8.8e2, 1.1e5", "r²SCAN+rVV10": "1.6e-7, 1.2e-3, 2.9e1, 7.9e3"}, "exchange with a surface atom": {"prefactor": "4.0e12, 4.0e12, 4.0e12, 4.0e12 (assumed to be that for hopping in the easiest direction, so these rates may be tenfold off or more)", "RPBE": "4.2e-6, 1.7e-2, 2.3e2, 4.3e4", "r²SCAN+rVV10": "8.4e-6, 3.0e-2, 3.4e2, 5.9e4"}}, "routes_in_RPBE": {"barrier for hopping, in the easiest direction": "The route runs along the close-packed rows. On the corrected potential the route has 1 move, of 2.5 Å, and advances by (2.5, 0.0) Å.", "barrier for hopping, in any other direction": "The route runs across the close-packed rows. On the corrected potential the route has 2 moves, of 2.4 and 2.5 Å, and advances by (0.0, -4.1) Å.", "barrier for exchange with a surface atom": "On the corrected potential the Co atom that is pushed out ends 4.2 Å from where the adatom was, across the close-packed rows."}, "sites_and_saddles_in_RPBE": {"lowest site": {"place": "a long bridge, in the trough", "nearest_neighbours_A": "2 Co at 2.32, 1 Co at 2.44, 1 Co at 2.45", "height_over_the_clean_slab's_outermost_atom_A": 1.3, "most_displaced_atom_of_the_slab": "Co, by 0.06 Å", "adatom's_Bader_charge_e": 0.23, "adatom's_Hirshfeld_moment_muB_along_the_top_layer's": 3.2, "change_in_the_work_function_eV": -0.38, "atoms_around_the_adatom_A": "Fe 0.00 0.00 0.00; Co -1.31 0.00 -1.92; Co 1.32 0.00 -1.91; Co 0.00 2.07 -1.30; Co 0.00 -2.08 -1.30; Co -2.51 2.04 -1.27; Co 2.51 2.04 -1.27; Co -2.51 -2.04 -1.27; Co 2.51 -2.04 -1.27; Co 0.00 0.00 -4.10; Co -1.26 2.04 -3.39; Co 1.26 2.04 -3.39; Co -1.26 -2.05 -3.39; Co 1.26 -2.05 -3.39"}, "saddle of the hop in the easiest direction": {"energy_over_the_lowest_site_eV": 0.101, "place": "a hollow of the trough", "nearest_neighbours_A": "1 Co at 2.18", "height_over_the_clean_slab's_outermost_atom_A": 1.33, "most_displaced_atom_of_the_slab": "Co, by 0.22 Å", "adatom's_Bader_charge_e": 0.24, "adatom's_Hirshfeld_moment_muB_along_the_top_layer's": 3.19, "change_in_the_work_function_eV": -0.34, "adatom's_rough_share_of_the_motion_along_the_path": 0.95, "atoms_around_the_adatom_A": "Fe 0.00 0.00 0.00; Co 0.00 0.00 -2.18; Co -1.24 1.99 -1.27; Co 1.24 1.99 -1.27; Co -1.24 -1.99 -1.27; Co 1.24 -1.99 -1.27; Co -2.50 0.00 -1.90; Co 2.50 0.00 -1.90; Co 0.00 2.08 -3.42; Co 0.00 -2.08 -3.42"}, "saddle of the hop in another direction": {"energy_over_the_lowest_site_eV": 0.981, "place": "a short bridge, on a row", "nearest_neighbours_A": "2 Co at 2.22", "height_over_the_clean_slab's_outermost_atom_A": 1.75, "most_displaced_atom_of_the_slab": "Co, by 0.07 Å", "adatom's_Bader_charge_e": 0.25, "adatom's_Hirshfeld_moment_muB_along_the_top_layer's": 3.33, "change_in_the_work_function_eV": -0.56, "adatom's_rough_share_of_the_motion_along_the_path": 0.94, "atoms_around_the_adatom_A": "Fe 0.00 0.00 0.00; Co 1.32 0.01 -1.79; Co -1.32 0.01 -1.79; Co 0.00 -2.04 -2.31; Co 0.00 2.05 -2.31; Co 0.00 0.01 -3.86; Co -2.52 -2.05 -2.37; Co 2.52 -2.05 -2.37; Co -2.53 2.06 -2.37; Co 2.53 2.06 -2.37; Co 3.78 0.01 -1.77; Co -3.78 0.01 -1.77"}, "saddle of the exchange": {"energy_over_the_lowest_site_eV": 1.064, "nearest_neighbours_A": "1 Co at 2.26, 2 Co at 2.31", "height_over_the_clean_slab's_outermost_atom_A": 1.0, "most_displaced_atom_of_the_slab": "Co, by 1.36 Å, with its neighbours 1 Fe at 2.26, 2 Co at 2.30 Å", "adatom's_Bader_charge_e": 0.22, "adatom's_Hirshfeld_moment_muB_along_the_top_layer's": 3.12, "change_in_the_work_function_eV": -0.3, "adatom's_rough_share_of_the_motion_along_the_path": 0.37, "atoms_around_the_adatom_A": "Fe 0.00 0.00 0.00; Co 0.00 -2.25 -0.14; Co -1.32 0.92 -1.66; Co 1.32 0.92 -1.66; Co -2.36 -1.20 -0.92; Co 2.37 -1.20 -0.92; Co 0.00 2.90 -0.97; Co -1.24 -1.21 -3.03; Co 1.24 -1.21 -3.03; Co 0.00 0.83 -3.81; Co -2.51 2.88 -0.99; Co -1.33 -3.33 -1.68; Co 2.52 2.88 -0.99; Co 1.33 -3.33 -1.68; Co -3.78 0.81 -1.61; Co 3.79 0.81 -1.61"}, "end of the exchange": {"nearest_neighbours_A": "1 Co at 2.46, 2 Co at 2.48, 2 Co at 2.50, 2 Co at 2.53, 2 Co at 2.58", "height_over_the_clean_slab's_outermost_atom_A": 0.07, "most_displaced_atom_of_the_slab": "Co, by 2.45 Å, with its neighbours 2 Co at 2.29, 1 Co at 2.40, 1 Fe at 2.46 Å", "place": "in the place of the atom that it pushed out", "adatom's_Bader_charge_e": 0.2, "adatom's_Hirshfeld_moment_muB_along_the_top_layer's": 2.84, "change_in_the_work_function_eV": -0.32, "atoms_around_the_adatom_A": "Fe 0.00 0.00 0.00; Co 0.00 -2.15 1.20; Co 1.28 2.01 -0.70; Co -1.28 2.01 -0.70; Co -1.26 -0.06 -2.16; Co 1.26 -0.06 -2.16; Co 2.53 -0.05 -0.05; Co -2.53 -0.05 -0.05; Co 1.33 -2.11 -0.67; Co -1.33 -2.11 -0.67; Co 0.00 1.98 -2.86; Co 0.00 -2.09 -2.87; Co 0.00 3.99 -0.07"}}, "in_the_other_searches": {"r²SCAN+rVV10": {"lowest site": {"place": "a long bridge, in the trough", "nearest_neighbours_A": "2 Co at 2.28, 2 Co at 2.41", "size_of_the_adatom's_moment_muB": 3.31}, "saddle of the easiest hop": {"place": "0.6 Å from a long bridge, in the trough", "nearest_neighbours_A": "1 Co at 2.20, 1 Co at 2.40, 1 Co at 2.41, 1 Co at 2.56", "size_of_the_adatom's_moment_muB": 3.33}}}, "clean_surface": {"work_function_eV": {"RPBE": 4.54, "r²SCAN+rVV10": 4.82}, "top_layer's_d_band_centre_from_the_Fermi_level_eV": {"RPBE": {"Co": -1.37}}, "largest_Hirshfeld_moment_of_an_atom_muB": {"RPBE": 1.88, "r²SCAN+rVV10": 1.96}}, "free_atom": {"moment_muB": {"RPBE": 4.0, "r²SCAN+rVV10": 4.0}}, "run_times": ["r²SCAN+rVV10 relaxation of a bulk metal in the DFT code (2 atoms): 14 s on 8 vCPUs (AMD EPYC).", "r²SCAN+rVV10 relaxation of a clean slab (64 atoms): 392 s on 16 vCPUs (AMD EPYC).", "RPBE relaxation of a bulk metal in the DFT code (2 atoms): 13 s on 8 vCPUs (AMD EPYC).", "RPBE relaxation of a clean slab, 2 runs (64 atoms): 38 to 169 s each on 16 vCPUs (AMD EPYC).", "search for sites and paths on the learned potential PET-OMat-S v1.0.0 (65 atoms): 72 s on 8 vCPUs (AMD EPYC).", "RPBE single points that steer the search in the DFT code, 5 runs (65 atoms): 10 to 24 s each on one H100.", "search for sites and paths on the learned potential PET-OMat-S v1.0.0, corrected to the DFT points so far, 6 runs (65 atoms): 117 to 468 s each on 8 vCPUs (AMD EPYC, Intel Xeon).", "RPBE points that settle a minimum, and its search for lower states, in the DFT code, 4 runs (65 atoms): 24 to 52 s each on one H100.", "RPBE points that settle a saddle, and its search for lower states, in the DFT code, 4 runs (65 atoms): 31 to 56 s each on one H100.", "RPBE single point of a clean slab, with the search for lower states, in the DFT code (64 atoms): 175 s on 16 vCPUs (AMD EPYC).", "RPBE states of a free atom in the DFT code (1 atoms): 76 s on 8 vCPUs (AMD EPYC).", "RPBE single points for the adatom's vibrations in the DFT code, 3 runs (65 atoms): 28 to 31 s each on one H100.", "r²SCAN+rVV10 single point of a clean slab, with the search for lower states, in the DFT code (64 atoms): 408 s on 16 vCPUs (AMD EPYC).", "r²SCAN+rVV10 states of a free atom in the DFT code (1 atoms): 74 s on 8 vCPUs (AMD EPYC).", "r²SCAN+rVV10 points that settle a saddle, and its search for lower states, in the DFT code, 3 runs (65 atoms): 103 to 185 s each on one H100.", "r²SCAN+rVV10 points that settle a minimum, and its search for lower states, in the DFT code, 3 runs (65 atoms): 40 to 41 s each on one H100.", "r²SCAN+rVV10 single points that steer the search in the DFT code (65 atoms): 28 s on one H100."]}